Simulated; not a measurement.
{"formula": "Sr2Mg16In", "space_group": "R3m", "property": "Bader charges", "method": {"name": "r²SCAN, with Bader's analysis of the density", "program": "our DFT code", "known_error": "In our tests on over 100 crystals, our DFT code's and VASP's mean charges of an element differed by 0.01 e in the median, and by about 0.3 e at most, in perchlorates, where our DFT code's match a calculation with all the electrons."}, "notes": ["A Bader charge is not an oxidation state: in a salt it's usually smaller, and in an alloy it also counts how the atoms share the space.", "Our own script averages the atoms' charges, and gives any maximum of the density on a bond between two like atoms of a non-metal or metalloid to those atoms.", "Electrons between the atoms, as in an electride, count as an atom's unless the density has a maximum there."], "caution": "Some of these results are doubtful; see the notes after them.", "structure": {"cell": {"a": 10.454, "c": 15.398}, "sites": [["Sr", "3a", 0, 0, 0], ["Sr", "3a", 0, 0, 0.3307], ["Mg", "3a", 0, 0, 0.574], ["Mg", "9b", 0.1659, 0.8341, 0.1528], ["Mg", "9b", 0.1666, 0.8334, 0.4989], ["Mg", "9b", 0.168, 0.832, 0.8441], ["Mg", "18c", 0, 0.2969, 0.6653], ["In", "3a", 0, 0, 0.7683]], "relaxed_in": "r²SCAN", "starting_structure": "a calculated one from the Alexandria database"}, "values": {"mean_charges_e": {"Sr": 1.28, "Mg": null, "In": -2.13}, "mean_basin_volumes_Å3": {"Sr": 23.6, "Mg": 17.9, "In": 47.4}, "electrons_outside_the_atoms_per_formula_unit": null}, "ground_state": {"method": "r²SCAN", "program": "our DFT code", "energy_above_hull_meV_per_atom": 12, "magnetic_order": "none"}, "notes_on_the_results": {"notes": ["The density has maxima away from the nuclei, whose 10.02 electrons per formula unit belong to no atom.", "Some are so faint that a small change of the density could remove them. Mg has +0.60 e with them and about −0.03 without, so its charge is not settled.", "The basins leave out 22% of the cell, where the density is under 0.001 electrons per bohr³ or belongs to no atom."]}, "run_times": {"this_property": ["Our DFT code, r²SCAN single point with Bader charges (19 atoms, 200 k-points): 40 s on 16 vCPUs (AMD EPYC)."]}}